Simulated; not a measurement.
{"material": "monolayer ZrSe₃ on IrO₂(110)", "family": "contacts to monolayer semiconductors", "design": {"channel": "ZrSe3", "contact": "IrO2", "face": null}, "system": "monolayer ZrSe₃ on IrO₂(110)", "channel": "ZrSe₃", "contact": "IrO₂", "contact_structure": "rutile", "contact_face": "(110)", "method": "One unstrained sheet on a slab of the contact, relaxed in r²SCAN+rVV10 by our DFT code, with 0.1 eV of Gaussian smearing, from a structure that the learned potential PET-MAD had chosen and relaxed. The free sheet's HSE06 band edges, with spin–orbit shifts from r²SCAN in VASP, are placed by the electrostatic potential at the sheet's innermost atoms. The values are the cells' weighted mean.", "check_against_measurements": {"summary": "Against published spectra of 18 monolayers on clean conductors (such as those of Bruix et al.), hole barriers were 0.20 eV off (root mean square, and 0.64 at worst), and the change from one channel to another 0.13 eV off, while three monolayer transistors' electron barriers (Xing et al. and Liu et al.) were 0.16 to 0.63 eV under the calculated ones. The change from one contact to another is much less sure: in those spectra it was 0.23 eV off, no better than predicting no change (0.20), and in devices, mostly of thicker flakes that were calculated as one sheet, it was 0.34 eV off against 0.42, a gain that rests on one laboratory's series, with only 5 of 14 large calculated changes measured at half their size or more. One more measured contact gave no result, as its relaxation didn't settle. A later comparison, with one spectrum each of MoSSe, WSSe, PtTe₂, phosphorene, arsenene and PbI₂ (such as that of Sakano et al.), was worse: their hole barriers were 0.38 eV off (0.73 for phosphorene), and a change of channel 0.41 eV, against 0.73 for predicting none. Beyond those, only the dichalcogenides of Mo and W, PtSe₂, InSe and GaSe were compared. The other properties, the metallic compounds and most of the other contacts weren't.", "properties": {"electron barrier": {"bar": "missed, with an error of 0.23 eV in a change of contact in spectra, against 0.20 for predicting no change, though it met the bar in devices and, over all the spectra, for a change of channel", "least_change_taken_as_resolved": "0.45 eV"}, "hole barrier": {"bar": "missed, with an error of 0.23 eV in a change of contact in spectra, against 0.20 for predicting no change, though it met the bar in devices and, over all the spectra, for a change of channel", "least_change_taken_as_resolved": "0.45 eV"}}, "failed": {"a barrier's change between two contacts, against spectra": "an error in a change of 0.23 eV, against a bar of 0.40 and 0.20 for predicting no change, though it beat that against devices"}}, "limits": "This is an ideal, clean and static contact to an undoped sheet, unlike a metal that is evaporated straight onto one. The free sheet's edges are moved rigidly, which leaves out the contact's screening of the gap and the mixing of their states. Barriers read from transistors can be far lower. Only pure Fe, Co and Ni have spin, and no charge density wave is looked for, though a contact's free top layer can relax into one. The sheet can shift one thin slab's work function by up to about 0.3 eV.", "caution": "Some of these results are doubtful; see the notes after them.", "definitions": "The electron barrier is the sheet's conduction edge less the Fermi level, and the hole barrier the Fermi level less its valence edge. The spacing is between the two facing planes of atoms. The work of separation parts the two without letting either relax.", "free_sheet": {"structure": "ZrSe₃ type", "lattice_A": [3.761, 5.448], "ionisation_energy_eV": 5.752, "electron_affinity_eV": 4.528}, "values": {"electron_barrier_eV": 0.391, "hole_barrier_eV": 0.833, "work_function_of_slab_underside_eV": 6.034, "vacuum_level_change_on_adding_sheet_eV": -1.106, "rigid_work_of_separation_J_per_m2": 0.968, "spacing_between_outer_planes_A": 2.0}, "cells": [{"contact_thickness": "9 planes", "contact_strains": [0.0421, -0.016], "area_A2": 143.44, "weight": 0.5, "values": {"electron_barrier_eV": 0.38, "hole_barrier_eV": 0.843, "work_function_of_slab_underside_eV": 6.03, "vacuum_level_change_on_adding_sheet_eV": -1.111, "rigid_work_of_separation_J_per_m2": 0.971, "spacing_between_outer_planes_A": 2.0}, "largest_force_eV_per_A": 0.039, "structure_from_learned_potential": {"cell_A": [[-7.522, 5.448, 0.0], [-11.283, -10.897, 0.0], [0.0, 0.0, 31.132]], "symbols": ["Zr", "Zr", "Se", "Se", "Se", "Se", "Se", "Se", "Zr", "Zr", "Se", "Se", "Se", "Se", "Se", "Se", "Zr", "Zr", "Se", "Se", "Se", "Se", "Se", "Se", "Zr", "Zr", "Se", "Se", "Se", "Se", "Se", "Se", "Zr", "Zr", "Se", "Se", "Se", "Se", "Se", "Se", "Zr", "Zr", "Se", "Se", "Se", "Se", "Se", "Se", "Zr", "Zr", "Se", "Se", "Se", "Se", "Se", "Se", "O", "O", "O", "O", "O", "O", "O", "O", "O", "O", "O", "O", "O", "O", "O", "O", "O", "O", "O", "O", "O", "Ir", "Ir", "Ir", "Ir", "Ir", "Ir", "Ir", "Ir", "Ir", "Ir", "Ir", "Ir", "Ir", "Ir", "O", "O", "O", "O", "O", "O", "O", "O", "O", "O", "O", "O", "O", "O", "O", "O", "O", "O", "O", "O", "O", "O", "O", "O", "O", "O", "O", "O", "Ir", "Ir", "Ir", "Ir", "Ir", "Ir", "Ir", "Ir", "Ir", "Ir", "Ir", "Ir", "Ir", "Ir", "O", "O", "O", "O", "O", "O", "O", "O", "O", "O", "O", "O", "O", "O", "O", "O", "O", "O", "O", "O", "O", "O", "O", "O", "O", "O", "O", "O", "Ir", "Ir", "Ir", "Ir", "Ir", "Ir", "Ir", "Ir", "Ir", "Ir", "Ir", "Ir", "Ir", "Ir", "O", "O", "O", "O", "O", "O", "O"], "positions_A": [[-28.217, -10.884, 22.363], [-26.35, -8.146, 19.264], [-28.128, -9.367, 17.269], [-26.313, -9.727, 23.964], [-28.296, -6.993, 17.281], [-26.376, -6.713, 23.969], [-28.215, -8.182, 21.242], [-26.355, -5.455, 20.329], [-24.456, -10.906, 22.299], [-22.508, -8.248, 19.448], [-24.446, -9.418, 17.998], [-22.599, -9.75, 23.947], [-24.311, -7.066, 17.859], [-22.616, -6.699, 24.069], [-24.503, -8.188, 21.34], [-22.544, -5.494, 20.485], [-24.465, -5.508, 22.412], [-22.575, -2.732, 19.577], [-24.428, -3.954, 17.982], [-22.616, -4.349, 24.098], [-24.377, -1.601, 17.889], [-22.534, -1.131, 24.088], [-24.447, -2.718, 21.553], [-22.603, 0.033, 20.486], [-20.695, -10.928, 22.361], [-18.678, -8.205, 19.561], [-21.144, -9.162, 17.06], [-18.84, -9.81, 24.046], [-20.542, -7.049, 17.934], [-18.801, -6.641, 24.119], [-20.658, -8.227, 21.448], [-18.812, -5.455, 20.479], [-20.7, -5.495, 22.499], [-18.953, -2.707, 19.567], [-20.771, -3.856, 17.883], [-18.826, -4.288, 24.132], [-20.72, -1.503, 17.99], [-18.786, -1.123, 24.028], [-20.705, -2.749, 21.556], [-18.794, -0.006, 20.331], [-16.926, -5.424, 22.501], [-15.118, -2.661, 19.447], [-17.086, -3.854, 17.932], [-15.014, -4.228, 24.088], [-16.471, -1.742, 17.063], [-15.03, -1.182, 23.924], [-16.967, -2.688, 21.447], [-15.114, 0.027, 20.3], [-13.163, -5.408, 22.416], [-11.281, -2.763, 19.27], [-13.318, -3.838, 17.851], [-11.253, -4.218, 23.994], [-13.179, -1.488, 18.002], [-11.317, -1.205, 23.939], [-13.125, -2.727, 21.342], [-11.23, -0.04, 20.301], [-11.784, -7.788, 15.634], [-6.014, -3.9, 15.618], [-12.275, -4.692, 15.635], [-0.004, -0.0, 15.664], [-6.532, -0.757, 15.636], [-12.79, -1.547, 15.618], [-7.022, 2.34, 15.634], [-2.259, 1.348, 14.556], [-7.637, -5.652, 14.571], [-14.078, -6.431, 14.584], [-9.243, 3.693, 14.526], [-8.173, -2.538, 14.507], [-14.612, -3.325, 14.596], [-8.706, 0.559, 14.512], [-9.564, -9.142, 14.527], [-11.168, 0.202, 14.568], [-10.099, -6.008, 14.511], [-16.547, -6.797, 14.557], [-4.193, -2.124, 14.595], [-10.633, -2.912, 14.504], [-4.729, 0.982, 14.584], [-3.762, 2.725, 14.457], [-9.142, -4.262, 14.541], [-15.582, -5.052, 14.454], [-3.224, -0.395, 14.453], [-9.666, -1.187, 14.539], [-8.614, -7.386, 14.567], [-10.194, 1.938, 14.566], [-11.542, -9.348, 14.495], [-5.641, -5.449, 14.481], [-12.068, -6.238, 14.483], [-7.262, 3.899, 14.494], [-6.19, -2.318, 14.489], [-12.612, -3.131, 14.488], [-6.736, 0.789, 14.484], [-11.82, -7.783, 13.248], [-5.91, -3.892, 13.248], [-12.358, -4.67, 13.248], [0.0, 0.0, 13.248], [-6.448, -0.778, 13.248], [-12.895, -1.557, 13.248], [-6.985, 2.335, 13.248], [-8.597, -7.394, 12.552], [-10.209, 1.946, 12.552], [-9.134, -4.281, 12.552], [-15.582, -5.059, 12.552], [-3.224, -0.389, 12.552], [-9.671, -1.168, 12.552], [-3.761, 2.724, 12.552], [-10.319, -9.191, 11.308], [-11.931, 0.149, 11.308], [-10.856, -6.078, 11.308], [-6.021, 4.04, 11.308], [-4.946, -2.186, 11.308], [-11.394, -2.964, 11.308], [-5.483, 0.927, 11.308], [-13.859, -3.262, 11.308], [-7.949, 0.63, 11.308], [-6.874, -5.597, 11.308], [-13.322, -6.375, 11.308], [-8.486, 3.743, 11.308], [-7.412, -2.484, 11.308], [-12.785, -9.489, 11.308], [-11.82, -7.783, 11.313], [-5.91, -3.892, 11.313], [-12.358, -4.67, 11.313], [0.0, 0.0, 11.313], [-6.448, -0.778, 11.313], [-12.895, -1.557, 11.313], [-6.985, 2.335, 11.313], [-15.85, -3.502, 11.313], [-9.94, 0.389, 11.313], [-8.865, -5.837, 11.313], [-15.313, -6.616, 11.313], [-2.955, -1.946, 11.313], [-9.403, -2.724, 11.313], [-3.492, 1.168, 11.313], [-8.597, -7.394, 10.078], [-10.209, 1.946, 10.078], [-9.134, -4.281, 10.078], [-15.582, -5.059, 10.078], [-3.224, -0.389, 10.078], [-9.671, -1.168, 10.078], [-3.761, 2.724, 10.078], [-12.895, -1.557, 9.383], [-6.985, 2.335, 9.383], [-5.91, -3.892, 9.383], [-12.358, -4.67, 9.383], [-18.805, -5.448, 9.383], [-6.448, -0.778, 9.383], [-11.82, -7.783, 9.383], [-14.617, -3.354, 8.04], [-8.707, 0.538, 8.04], [-7.632, -5.689, 8.04], [-14.08, -6.467, 8.04], [-9.244, 3.651, 8.04], [-8.17, -2.575, 8.04], [-2.26, 1.316, 8.04], [-10.636, -2.873, 8.04], [-4.725, 1.019, 8.04], [-11.173, 0.24, 8.04], [-10.098, -5.986, 8.04], [-16.546, -6.765, 8.04], [-4.188, -2.095, 8.04], [-9.561, -9.1, 8.04], [-8.597, -7.394, 8.146], [-10.209, 1.946, 8.146], [-9.134, -4.281, 8.146], [-15.582, -5.059, 8.146], [-3.224, -0.389, 8.146], [-9.671, -1.168, 8.146], [-3.761, 2.724, 8.146], [-12.626, -3.113, 8.146], [-6.716, 0.778, 8.146], [-13.164, 0.0, 8.146], [-12.089, -6.227, 8.146], [-7.254, 3.892, 8.146], [-6.179, -2.335, 8.146], [-11.552, -9.34, 8.146], [-12.895, -1.557, 7.0], [-6.985, 2.335, 7.0], [-5.91, -3.892, 7.0], [-12.358, -4.67, 7.0], [-18.805, -5.448, 7.0], [-6.448, -0.778, 7.0], [-11.82, -7.783, 7.0]]}, "structure_after_dft": {"cell_A": [[-7.522, 5.448, 0.0], [-11.283, -10.897, 0.0], [0.0, 0.0, 31.132]], "symbols": ["Zr", "Zr", "Se", "Se", "Se", "Se", "Se", "Se", "Zr", "Zr", "Se", "Se", "Se", "Se", "Se", "Se", "Zr", "Zr", "Se", "Se", "Se", "Se", "Se", "Se", "Zr", "Zr", "Se", "Se", "Se", "Se", "Se", "Se", "Zr", "Zr", "Se", "Se", "Se", "Se", "Se", "Se", "Zr", "Zr", "Se", "Se", "Se", "Se", "Se", "Se", "Zr", "Zr", "Se", "Se", "Se", "Se", "Se", "Se", "O", "O", "O", "O", "O", "O", "O", "O", "O", "O", "O", "O", "O", "O", "O", "O", "O", "O", "O", "O", "O", "Ir", "Ir", "Ir", "Ir", "Ir", "Ir", "Ir", "Ir", "Ir", "Ir", "Ir", "Ir", "Ir", "Ir", "O", "O", "O", "O", "O", "O", "O", "O", "O", "O", "O", "O", "O", "O", "O", "O", "O", "O", "O", "O", "O", "O", "O", "O", "O", "O", "O", "O", "Ir", "Ir", "Ir", "Ir", "Ir", "Ir", "Ir", "Ir", "Ir", "Ir", "Ir", "Ir", "Ir", "Ir", "O", "O", "O", "O", "O", "O", "O", "O", "O", "O", "O", "O", "O", "O", "O", "O", "O", "O", "O", "O", "O", "O", "O", "O", "O", "O", "O", "O", "Ir", "Ir", "Ir", "Ir", "Ir", "Ir", "Ir", "Ir", "Ir", "Ir", "Ir", "Ir", "Ir", "Ir", "O", "O", "O", "O", "O", "O", "O"], "positions_A": [[-28.207, -10.869, 22.234], [-26.245, -8.143, 19.218], [-28.167, -9.368, 17.192], [-26.3, -9.708, 23.842], [-28.255, -6.975, 17.192], [-26.376, -6.664, 23.883], [-28.212, -8.17, 21.145], [-26.346, -5.436, 20.23], [-24.451, -10.894, 22.197], [-22.568, -8.201, 19.354], [-24.428, -9.46, 17.915], [-22.58, -9.726, 23.822], [-24.316, -6.953, 17.835], [-22.607, -6.659, 23.971], [-24.489, -8.165, 21.31], [-22.556, -5.464, 20.385], [-24.469, -5.473, 22.306], [-22.571, -2.721, 19.467], [-24.402, -3.926, 17.87], [-22.616, -4.308, 23.967], [-24.376, -1.533, 17.841], [-22.527, -1.134, 23.968], [-24.444, -2.697, 21.46], [-22.586, 0.022, 20.386], [-20.695, -10.918, 22.234], [-18.666, -8.183, 19.444], [-21.1, -9.197, 17.05], [-18.855, -9.76, 23.906], [-20.577, -7.034, 17.836], [-18.787, -6.621, 24.002], [-20.663, -8.209, 21.341], [-18.81, -5.445, 20.371], [-20.697, -5.485, 22.37], [-18.954, -2.707, 19.445], [-20.766, -3.908, 17.84], [-18.834, -4.269, 24.001], [-20.738, -1.516, 17.869], [-18.764, -1.13, 23.906], [-20.699, -2.745, 21.46], [-18.795, -0.006, 20.232], [-16.923, -5.406, 22.371], [-15.052, -2.69, 19.354], [-17.044, -3.857, 17.838], [-15.013, -4.231, 23.971], [-16.516, -1.696, 17.049], [-15.039, -1.164, 23.822], [-16.957, -2.682, 21.342], [-15.088, 0.021, 20.204], [-13.151, -5.417, 22.306], [-11.374, -2.749, 19.22], [-13.303, -3.942, 17.837], [-11.243, -4.225, 23.883], [-13.191, -1.436, 17.912], [-11.319, -1.182, 23.842], [-13.131, -2.725, 21.311], [-11.248, -0.016, 20.204], [-11.762, -7.776, 15.648], [-5.987, -3.896, 15.643], [-12.237, -4.69, 15.637], [-0.0, 0.0, 15.68], [-6.569, -0.758, 15.636], [-12.816, -1.551, 15.643], [-7.045, 2.328, 15.648], [-2.255, 1.35, 14.537], [-7.624, -5.643, 14.554], [-14.07, -6.432, 14.562], [-9.241, 3.693, 14.537], [-8.163, -2.54, 14.496], [-14.608, -3.33, 14.611], [-8.7, 0.559, 14.479], [-9.564, -9.141, 14.538], [-11.182, 0.195, 14.553], [-10.106, -6.007, 14.479], [-16.55, -6.798, 14.538], [-4.198, -2.118, 14.611], [-10.643, -2.908, 14.495], [-4.736, 0.984, 14.563], [-3.761, 2.724, 14.478], [-9.139, -4.265, 14.556], [-15.584, -5.052, 14.478], [-3.221, -0.396, 14.478], [-9.667, -1.183, 14.556], [-8.61, -7.383, 14.585], [-10.196, 1.935, 14.585], [-11.546, -9.345, 14.504], [-5.642, -5.448, 14.496], [-12.071, -6.234, 14.486], [-7.26, 3.897, 14.504], [-6.188, -2.313, 14.497], [-12.617, -3.135, 14.498], [-6.735, 0.786, 14.486], [-11.82, -7.783, 13.283], [-5.91, -3.892, 13.283], [-12.358, -4.67, 13.283], [0.0, 0.0, 13.283], [-6.448, -0.778, 13.283], [-12.895, -1.557, 13.283], [-6.985, 2.335, 13.283], [-8.597, -7.394, 12.573], [-10.209, 1.946, 12.573], [-9.134, -4.281, 12.573], [-15.582, -5.059, 12.573], [-3.224, -0.389, 12.573], [-9.671, -1.168, 12.573], [-3.761, 2.724, 12.573], [-10.319, -9.191, 11.347], [-11.931, 0.149, 11.347], [-10.856, -6.078, 11.347], [-6.021, 4.04, 11.347], [-4.946, -2.186, 11.347], [-11.394, -2.964, 11.347], [-5.483, 0.927, 11.347], [-13.859, -3.262, 11.347], [-7.949, 0.63, 11.347], [-6.874, -5.597, 11.347], [-13.322, -6.375, 11.347], [-8.486, 3.743, 11.347], [-7.412, -2.484, 11.347], [-12.785, -9.489, 11.347], [-11.82, -7.783, 11.351], [-5.91, -3.892, 11.351], [-12.358, -4.67, 11.351], [0.0, 0.0, 11.351], [-6.448, -0.778, 11.351], [-12.895, -1.557, 11.351], [-6.985, 2.335, 11.351], [-15.85, -3.502, 11.351], [-9.94, 0.389, 11.351], [-8.865, -5.837, 11.351], [-15.313, -6.616, 11.351], [-2.955, -1.946, 11.351], [-9.403, -2.724, 11.351], [-3.492, 1.168, 11.351], [-8.597, -7.394, 10.127], [-10.209, 1.946, 10.127], [-9.134, -4.281, 10.127], [-15.582, -5.059, 10.127], [-3.224, -0.389, 10.127], [-9.671, -1.168, 10.127], [-3.761, 2.724, 10.127], [-12.895, -1.557, 9.42], [-6.985, 2.335, 9.42], [-5.91, -3.892, 9.42], [-12.358, -4.67, 9.42], [-18.805, -5.448, 9.42], [-6.448, -0.778, 9.42], [-11.82, -7.783, 9.42], [-14.617, -3.354, 8.132], [-8.707, 0.538, 8.132], [-7.632, -5.689, 8.132], [-14.08, -6.467, 8.132], [-9.244, 3.651, 8.132], [-8.17, -2.575, 8.132], [-2.26, 1.316, 8.132], [-10.636, -2.873, 8.132], [-4.725, 1.019, 8.132], [-11.173, 0.24, 8.132], [-10.098, -5.986, 8.132], [-16.546, -6.765, 8.132], [-4.188, -2.095, 8.132], [-9.561, -9.1, 8.132], [-8.597, -7.394, 8.21], [-10.209, 1.946, 8.21], [-9.134, -4.281, 8.21], [-15.582, -5.059, 8.21], [-3.224, -0.389, 8.21], [-9.671, -1.168, 8.21], [-3.761, 2.724, 8.21], [-12.626, -3.113, 8.21], [-6.716, 0.778, 8.21], [-13.164, 0.0, 8.21], [-12.089, -6.227, 8.21], [-7.254, 3.892, 8.21], [-6.179, -2.335, 8.21], [-11.552, -9.34, 8.21], [-12.895, -1.557, 7.05], [-6.985, 2.335, 7.05], [-5.91, -3.892, 7.05], [-12.358, -4.67, 7.05], [-18.805, -5.448, 7.05], [-6.448, -0.778, 7.05], [-11.82, -7.783, 7.05]]}}, {"contact_thickness": "12 planes", "contact_strains": [0.0421, -0.016], "area_A2": 143.44, "weight": 0.5, "values": {"electron_barrier_eV": 0.401, "hole_barrier_eV": 0.823, "work_function_of_slab_underside_eV": 6.038, "vacuum_level_change_on_adding_sheet_eV": -1.101, "rigid_work_of_separation_J_per_m2": 0.966, "spacing_between_outer_planes_A": 2.0}, "largest_force_eV_per_A": 0.04, "structure_from_learned_potential": {"cell_A": [[-7.522, 5.448, 0.0], [-11.283, -10.897, 0.0], [0.0, 0.0, 34.312]], "symbols": ["Zr", "Zr", "Se", "Se", "Se", "Se", "Se", "Se", "Zr", "Zr", "Se", "Se", "Se", "Se", "Se", "Se", "Zr", "Zr", "Se", "Se", "Se", "Se", "Se", "Se", "Zr", "Zr", "Se", "Se", "Se", "Se", "Se", "Se", "Zr", "Zr", "Se", "Se", "Se", "Se", "Se", "Se", "Zr", "Zr", "Se", "Se", "Se", "Se", "Se", "Se", "Zr", "Zr", "Se", "Se", "Se", "Se", "Se", "Se", "O", "O", "O", "O", "O", "O", "O", "O", "O", "O", "O", "O", "O", "O", "O", "O", "O", "O", "O", "O", "O", "Ir", "Ir", "Ir", "Ir", "Ir", "Ir", "Ir", "Ir", "Ir", "Ir", "Ir", "Ir", "Ir", "Ir", "O", "O", "O", "O", "O", "O", "O", "O", "O", "O", "O", "O", "O", "O", "O", "O", "O", "O", "O", "O", "O", "O", "O", "O", "O", "O", "O", "O", "Ir", "Ir", "Ir", "Ir", "Ir", "Ir", "Ir", "Ir", "Ir", "Ir", "Ir", "Ir", "Ir", "Ir", "O", "O", "O", "O", "O", "O", "O", "O", "O", "O", "O", "O", "O", "O", "O", "O", "O", "O", "O", "O", "O", "O", "O", "O", "O", "O", "O", "O", "Ir", "Ir", "Ir", "Ir", "Ir", "Ir", "Ir", "Ir", "Ir", "Ir", "Ir", "Ir", "Ir", "Ir", "O", "O", "O", "O", "O", "O", "O", "O", "O", "O", "O", "O", "O", "O", "Ir", "Ir", "Ir", "Ir", "Ir", "Ir", "Ir", "Ir", "Ir", "Ir", "Ir", "Ir", "Ir", "Ir", "O", "O", "O", "O", "O", "O", "O", "O", "O", "O", "O", "O", "O", "O", "O", "O", "O", "O", "O", "O", "O"], "positions_A": [[-24.464, -5.51, 25.593], [-22.575, -2.733, 22.756], [-24.429, -3.955, 21.162], [-22.615, -4.351, 27.28], [-24.379, -1.602, 21.07], [-22.531, -1.131, 27.264], [-24.445, -2.719, 24.734], [-22.603, 0.033, 23.663], [-20.698, -5.496, 25.681], [-18.954, -2.708, 22.742], [-20.772, -3.858, 21.06], [-18.824, -4.288, 27.312], [-20.724, -1.505, 21.167], [-18.786, -1.125, 27.203], [-20.704, -2.75, 24.733], [-18.794, -0.007, 23.505], [-20.684, 0.039, 25.592], [-18.803, 2.685, 22.445], [-20.841, 1.612, 21.028], [-18.774, 1.228, 27.17], [-20.702, 3.962, 21.18], [-18.839, 4.24, 27.114], [-20.647, 2.721, 24.517], [-18.75, 5.408, 23.477], [-16.926, -5.424, 25.679], [-15.119, -2.66, 22.623], [-17.085, -3.853, 21.107], [-15.012, -4.228, 27.264], [-16.472, -1.742, 20.237], [-15.03, -1.183, 27.1], [-16.968, -2.688, 24.623], [-15.114, 0.028, 23.476], [-16.933, 0.011, 25.538], [-15.067, 2.751, 22.441], [-16.845, 1.53, 20.444], [-15.03, 1.169, 27.138], [-17.013, 3.903, 20.456], [-15.093, 4.182, 27.15], [-16.932, 2.714, 24.418], [-15.07, 5.44, 23.509], [-13.172, -0.01, 25.475], [-11.224, 2.648, 22.627], [-13.162, 1.48, 21.175], [-11.315, 1.143, 27.127], [-13.026, 3.833, 21.039], [-11.332, 4.195, 27.25], [-13.22, 2.708, 24.518], [-11.26, 5.402, 23.666], [-9.411, -0.033, 25.539], [-7.393, 2.69, 22.744], [-9.863, 1.736, 20.233], [-7.557, 1.085, 27.225], [-9.257, 3.845, 21.113], [-7.516, 4.256, 27.3], [-9.375, 2.669, 24.628], [-7.529, 5.441, 23.658], [-11.785, -7.788, 18.815], [-6.018, -3.9, 18.799], [-12.274, -4.692, 18.816], [-0.004, -0.0, 18.845], [-6.534, -0.757, 18.817], [-12.793, -1.547, 18.799], [-7.023, 2.34, 18.815], [-2.26, 1.348, 17.731], [-7.638, -5.652, 17.746], [-14.078, -6.432, 17.759], [-9.244, 3.694, 17.702], [-8.174, -2.537, 17.682], [-14.614, -3.326, 17.772], [-8.707, 0.56, 17.687], [-9.564, -9.142, 17.701], [-11.169, 0.203, 17.744], [-10.099, -6.008, 17.686], [-16.548, -6.797, 17.732], [-4.193, -2.123, 17.77], [-10.633, -2.912, 17.68], [-4.729, 0.982, 17.759], [-3.763, 2.725, 17.627], [-9.142, -4.262, 17.713], [-15.582, -5.052, 17.625], [-3.225, -0.394, 17.624], [-9.667, -1.186, 17.711], [-8.615, -7.386, 17.739], [-10.194, 1.94, 17.738], [-11.543, -9.348, 17.674], [-5.642, -5.448, 17.661], [-12.068, -6.238, 17.663], [-7.263, 3.899, 17.674], [-6.191, -2.318, 17.669], [-12.613, -3.131, 17.669], [-6.737, 0.789, 17.664], [-11.82, -7.783, 16.43], [-5.91, -3.892, 16.43], [-12.358, -4.67, 16.43], [0.0, 0.0, 16.43], [-6.448, -0.778, 16.43], [-12.895, -1.557, 16.43], [-6.985, 2.335, 16.43], [-8.597, -7.394, 15.72], [-10.209, 1.946, 15.72], [-9.134, -4.281, 15.72], [-15.582, -5.059, 15.72], [-3.224, -0.389, 15.72], [-9.671, -1.168, 15.72], [-3.761, 2.724, 15.72], [-10.319, -9.191, 14.495], [-11.931, 0.149, 14.495], [-10.856, -6.078, 14.495], [-6.021, 4.04, 14.495], [-4.946, -2.186, 14.495], [-11.394, -2.964, 14.495], [-5.483, 0.927, 14.495], [-13.859, -3.262, 14.495], [-7.949, 0.63, 14.495], [-6.874, -5.597, 14.495], [-13.322, -6.375, 14.495], [-8.486, 3.743, 14.495], [-7.412, -2.484, 14.495], [-12.785, -9.489, 14.495], [-11.82, -7.783, 14.498], [-5.91, -3.892, 14.498], [-12.358, -4.67, 14.498], [0.0, 0.0, 14.498], [-6.448, -0.778, 14.498], [-12.895, -1.557, 14.498], [-6.985, 2.335, 14.498], [-15.85, -3.502, 14.498], [-9.94, 0.389, 14.498], [-8.865, -5.837, 14.498], [-15.313, -6.616, 14.498], [-2.955, -1.946, 14.498], [-9.403, -2.724, 14.498], [-3.492, 1.168, 14.498], [-8.597, -7.394, 13.266], [-10.209, 1.946, 13.266], [-9.134, -4.281, 13.266], [-15.582, -5.059, 13.266], [-3.224, -0.389, 13.266], [-9.671, -1.168, 13.266], [-3.761, 2.724, 13.266], [-12.895, -1.557, 12.542], [-6.985, 2.335, 12.542], [-5.91, -3.892, 12.542], [-12.358, -4.67, 12.542], [-18.805, -5.448, 12.542], [-6.448, -0.778, 12.542], [-11.82, -7.783, 12.542], [-14.617, -3.354, 11.303], [-8.707, 0.538, 11.303], [-7.632, -5.689, 11.303], [-14.08, -6.467, 11.303], [-9.244, 3.651, 11.303], [-8.17, -2.575, 11.303], [-2.26, 1.316, 11.303], [-10.636, -2.873, 11.303], [-4.725, 1.019, 11.303], [-11.173, 0.24, 11.303], [-10.098, -5.986, 11.303], [-16.546, -6.765, 11.303], [-4.188, -2.095, 11.303], [-9.561, -9.1, 11.303], [-8.597, -7.394, 11.309], [-10.209, 1.946, 11.309], [-9.134, -4.281, 11.309], [-15.582, -5.059, 11.309], [-3.224, -0.389, 11.309], [-9.671, -1.168, 11.309], [-3.761, 2.724, 11.309], [-12.626, -3.113, 11.309], [-6.716, 0.778, 11.309], [-13.164, 0.0, 11.309], [-12.089, -6.227, 11.309], [-7.254, 3.892, 11.309], [-6.179, -2.335, 11.309], [-11.552, -9.34, 11.309], [-12.895, -1.557, 10.083], [-6.985, 2.335, 10.083], [-5.91, -3.892, 10.083], [-12.358, -4.67, 10.083], [-18.805, -5.448, 10.083], [-6.448, -0.778, 10.083], [-11.82, -7.783, 10.083], [-9.671, -1.168, 9.382], [-3.761, 2.724, 9.382], [-10.209, 1.946, 9.382], [-9.134, -4.281, 9.382], [-15.582, -5.059, 9.382], [-3.224, -0.389, 9.382], [-8.597, -7.394, 9.382], [-12.895, -1.557, 8.147], [-6.985, 2.335, 8.147], [-5.91, -3.892, 8.147], [-12.358, -4.67, 8.147], [-18.805, -5.448, 8.147], [-6.448, -0.778, 8.147], [-11.82, -7.783, 8.147], [-9.403, -2.724, 8.147], [-3.492, 1.168, 8.147], [-9.94, 0.389, 8.147], [-8.865, -5.837, 8.147], [-15.313, -6.616, 8.147], [-2.955, -1.946, 8.147], [-15.85, -3.502, 8.147], [-11.394, -2.964, 8.041], [-5.483, 0.927, 8.041], [-11.931, 0.149, 8.041], [-10.856, -6.078, 8.041], [-6.021, 4.04, 8.041], [-4.946, -2.186, 8.041], [-10.319, -9.191, 8.041], [-7.412, -2.484, 8.041], [-12.785, -9.489, 8.041], [-7.949, 0.63, 8.041], [-6.874, -5.597, 8.041], [-13.322, -6.375, 8.041], [-8.486, 3.743, 8.041], [-13.859, -3.262, 8.041], [-9.671, -1.168, 7.0], [-3.761, 2.724, 7.0], [-10.209, 1.946, 7.0], [-9.134, -4.281, 7.0], [-15.582, -5.059, 7.0], [-3.224, -0.389, 7.0], [-8.597, -7.394, 7.0]]}, "structure_after_dft": {"cell_A": [[-7.522, 5.448, 0.0], [-11.283, -10.897, 0.0], [0.0, 0.0, 34.312]], "symbols": ["Zr", "Zr", "Se", "Se", "Se", "Se", "Se", "Se", "Zr", "Zr", "Se", "Se", "Se", "Se", "Se", "Se", "Zr", "Zr", "Se", "Se", "Se", "Se", "Se", "Se", "Zr", "Zr", "Se", "Se", "Se", "Se", "Se", "Se", "Zr", "Zr", "Se", "Se", "Se", "Se", "Se", "Se", "Zr", "Zr", "Se", "Se", "Se", "Se", "Se", "Se", "Zr", "Zr", "Se", "Se", "Se", "Se", "Se", "Se", "O", "O", "O", "O", "O", "O", "O", "O", "O", "O", "O", "O", "O", "O", "O", "O", "O", "O", "O", "O", "O", "Ir", "Ir", "Ir", "Ir", "Ir", "Ir", "Ir", "Ir", "Ir", "Ir", "Ir", "Ir", "Ir", "Ir", "O", "O", "O", "O", "O", "O", "O", "O", "O", "O", "O", "O", "O", "O", "O", "O", "O", "O", "O", "O", "O", "O", "O", "O", "O", "O", "O", "O", "Ir", "Ir", "Ir", "Ir", "Ir", "Ir", "Ir", "Ir", "Ir", "Ir", "Ir", "Ir", "Ir", "Ir", "O", "O", "O", "O", "O", "O", "O", "O", "O", "O", "O", "O", "O", "O", "O", "O", "O", "O", "O", "O", "O", "O", "O", "O", "O", "O", "O", "O", "Ir", "Ir", "Ir", "Ir", "Ir", "Ir", "Ir", "Ir", "Ir", "Ir", "Ir", "Ir", "Ir", "Ir", "O", "O", "O", "O", "O", "O", "O", "O", "O", "O", "O", "O", "O", "O", "Ir", "Ir", "Ir", "Ir", "Ir", "Ir", "Ir", "Ir", "Ir", "Ir", "Ir", "Ir", "Ir", "Ir", "O", "O", "O", "O", "O", "O", "O", "O", "O", "O", "O", "O", "O", "O", "O", "O", "O", "O", "O", "O", "O"], "positions_A": [[-24.468, -5.473, 25.464], [-22.571, -2.722, 22.624], [-24.401, -3.929, 21.028], [-22.614, -4.307, 27.124], [-24.375, -1.537, 20.995], [-22.527, -1.135, 27.125], [-24.444, -2.698, 24.616], [-22.585, 0.022, 23.544], [-20.696, -5.485, 25.527], [-18.952, -2.707, 22.6], [-20.766, -3.906, 20.994], [-18.833, -4.269, 27.158], [-20.739, -1.514, 21.028], [-18.764, -1.131, 27.066], [-20.697, -2.745, 24.616], [-18.794, -0.007, 23.391], [-20.673, 0.03, 25.465], [-18.892, 2.698, 22.38], [-20.824, 1.506, 20.999], [-18.766, 1.222, 27.042], [-20.709, 4.01, 21.073], [-18.84, 4.268, 27.004], [-20.652, 2.722, 24.472], [-18.771, 5.432, 23.364], [-16.923, -5.406, 25.527], [-15.05, -2.69, 22.514], [-17.041, -3.859, 20.995], [-15.013, -4.233, 27.129], [-16.513, -1.697, 20.212], [-15.039, -1.165, 26.982], [-16.957, -2.683, 24.5], [-15.087, 0.021, 23.364], [-16.923, 0.026, 25.394], [-14.965, 2.754, 22.379], [-16.886, 1.529, 20.361], [-15.017, 1.186, 27.003], [-16.969, 3.921, 20.361], [-15.092, 4.232, 27.042], [-16.929, 2.726, 24.308], [-15.064, 5.46, 23.39], [-13.168, 0.002, 25.358], [-11.286, 2.694, 22.514], [-13.148, 1.439, 21.074], [-11.297, 1.171, 26.982], [-13.033, 3.945, 20.998], [-11.323, 4.238, 27.129], [-13.206, 2.731, 24.471], [-11.273, 5.432, 23.543], [-9.412, -0.021, 25.394], [-7.384, 2.712, 22.6], [-9.819, 1.7, 20.213], [-7.571, 1.137, 27.065], [-9.295, 3.863, 20.994], [-7.503, 4.275, 27.158], [-9.378, 2.688, 24.499], [-7.526, 5.451, 23.527], [-11.761, -7.777, 18.81], [-5.984, -3.896, 18.803], [-12.238, -4.69, 18.799], [-0.0, 0.0, 18.841], [-6.568, -0.758, 18.799], [-12.82, -1.552, 18.803], [-7.046, 2.329, 18.81], [-2.254, 1.352, 17.692], [-7.624, -5.642, 17.714], [-14.068, -6.43, 17.717], [-9.24, 3.693, 17.694], [-8.163, -2.54, 17.657], [-14.608, -3.329, 17.766], [-8.699, 0.559, 17.641], [-9.566, -9.141, 17.694], [-11.181, 0.194, 17.713], [-10.107, -6.007, 17.64], [-16.552, -6.8, 17.692], [-4.198, -2.119, 17.766], [-10.643, -2.908, 17.656], [-4.737, 0.982, 17.718], [-3.761, 2.724, 17.635], [-9.14, -4.265, 17.713], [-15.584, -5.052, 17.636], [-3.221, -0.396, 17.636], [-9.666, -1.183, 17.713], [-8.611, -7.382, 17.741], [-10.195, 1.934, 17.741], [-11.546, -9.345, 17.662], [-5.642, -5.448, 17.654], [-12.071, -6.234, 17.645], [-7.26, 3.897, 17.662], [-6.189, -2.313, 17.655], [-12.617, -3.135, 17.655], [-6.735, 0.786, 17.645], [-11.82, -7.783, 16.442], [-5.91, -3.892, 16.442], [-12.358, -4.67, 16.442], [0.0, 0.0, 16.442], [-6.448, -0.778, 16.442], [-12.895, -1.557, 16.442], [-6.985, 2.335, 16.442], [-8.597, -7.394, 15.73], [-10.209, 1.946, 15.73], [-9.134, -4.281, 15.73], [-15.582, -5.059, 15.73], [-3.224, -0.389, 15.73], [-9.671, -1.168, 15.73], [-3.761, 2.724, 15.73], [-10.319, -9.191, 14.518], [-11.931, 0.149, 14.518], [-10.856, -6.078, 14.518], [-6.021, 4.04, 14.518], [-4.946, -2.186, 14.518], [-11.394, -2.964, 14.518], [-5.483, 0.927, 14.518], [-13.859, -3.262, 14.518], [-7.949, 0.63, 14.518], [-6.874, -5.597, 14.518], [-13.322, -6.375, 14.518], [-8.486, 3.743, 14.518], [-7.412, -2.484, 14.518], [-12.785, -9.489, 14.518], [-11.82, -7.783, 14.518], [-5.91, -3.892, 14.518], [-12.358, -4.67, 14.518], [0.0, 0.0, 14.518], [-6.448, -0.778, 14.518], [-12.895, -1.557, 14.518], [-6.985, 2.335, 14.518], [-15.85, -3.502, 14.518], [-9.94, 0.389, 14.518], [-8.865, -5.837, 14.518], [-15.313, -6.616, 14.518], [-2.955, -1.946, 14.518], [-9.403, -2.724, 14.518], [-3.492, 1.168, 14.518], [-8.597, -7.394, 13.303], [-10.209, 1.946, 13.303], [-9.134, -4.281, 13.303], [-15.582, -5.059, 13.303], [-3.224, -0.389, 13.303], [-9.671, -1.168, 13.303], [-3.761, 2.724, 13.303], [-12.895, -1.557, 12.574], [-6.985, 2.335, 12.574], [-5.91, -3.892, 12.574], [-12.358, -4.67, 12.574], [-18.805, -5.448, 12.574], [-6.448, -0.778, 12.574], [-11.82, -7.783, 12.574], [-14.617, -3.354, 11.35], [-8.707, 0.538, 11.35], [-7.632, -5.689, 11.35], [-14.08, -6.467, 11.35], [-9.244, 3.651, 11.35], [-8.17, -2.575, 11.35], [-2.26, 1.316, 11.35], [-10.636, -2.873, 11.35], [-4.725, 1.019, 11.35], [-11.173, 0.24, 11.35], [-10.098, -5.986, 11.35], [-16.546, -6.765, 11.35], [-4.188, -2.095, 11.35], [-9.561, -9.1, 11.35], [-8.597, -7.394, 11.355], [-10.209, 1.946, 11.355], [-9.134, -4.281, 11.355], [-15.582, -5.059, 11.355], [-3.224, -0.389, 11.355], [-9.671, -1.168, 11.355], [-3.761, 2.724, 11.355], [-12.626, -3.113, 11.355], [-6.716, 0.778, 11.355], [-13.164, 0.0, 11.355], [-12.089, -6.227, 11.355], [-7.254, 3.892, 11.355], [-6.179, -2.335, 11.355], [-11.552, -9.34, 11.355], [-12.895, -1.557, 10.137], [-6.985, 2.335, 10.137], [-5.91, -3.892, 10.137], [-12.358, -4.67, 10.137], [-18.805, -5.448, 10.137], [-6.448, -0.778, 10.137], [-11.82, -7.783, 10.137], [-9.671, -1.168, 9.43], [-3.761, 2.724, 9.43], [-10.209, 1.946, 9.43], [-9.134, -4.281, 9.43], [-15.582, -5.059, 9.43], [-3.224, -0.389, 9.43], [-8.597, -7.394, 9.43], [-12.895, -1.557, 8.22], [-6.985, 2.335, 8.22], [-5.91, -3.892, 8.22], [-12.358, -4.67, 8.22], [-18.805, -5.448, 8.22], [-6.448, -0.778, 8.22], [-11.82, -7.783, 8.22], [-9.403, -2.724, 8.22], [-3.492, 1.168, 8.22], [-9.94, 0.389, 8.22], [-8.865, -5.837, 8.22], [-15.313, -6.616, 8.22], [-2.955, -1.946, 8.22], [-15.85, -3.502, 8.22], [-11.394, -2.964, 8.144], [-5.483, 0.927, 8.144], [-11.931, 0.149, 8.144], [-10.856, -6.078, 8.144], [-6.021, 4.04, 8.144], [-4.946, -2.186, 8.144], [-10.319, -9.191, 8.144], [-7.412, -2.484, 8.144], [-12.785, -9.489, 8.144], [-7.949, 0.63, 8.144], [-6.874, -5.597, 8.144], [-13.322, -6.375, 8.144], [-8.486, 3.743, 8.144], [-13.859, -3.262, 8.144], [-9.671, -1.168, 7.057], [-3.761, 2.724, 7.057], [-10.209, 1.946, 7.057], [-9.134, -4.281, 7.057], [-15.582, -5.059, 7.057], [-3.224, -0.389, 7.057], [-8.597, -7.394, 7.057]]}}], "notes_on_the_results": {"notes": ["in the first cell, the atoms of the sheet's lowest plane lie from 1.40 to 2.27 Å over the contact's top plane, and the barriers are means over places that differ by up to 0.13 eV", "in the second cell, the atoms of the sheet's lowest plane lie from 1.40 to 2.27 Å over the contact's top plane, and the barriers are means over places that differ by up to 0.13 eV", "a bond in the sheet has changed by over 10%, so the barriers only say where the free sheet's edges would lie"]}, "run_times": ["starting structure from the learned potential PET-MAD, 2 runs (182 to 224 atoms): 238 to 279 s each on 16 vCPUs (AMD EPYC).", "r²SCAN+rVV10 relaxation in our DFT code, 2 runs (182 to 224 atoms): 1,242 to 4,212 s each on 60 vCPUs (AMD EPYC, Intel Xeon).", "r²SCAN+rVV10 single point in our DFT code, 2 runs (182 to 224 atoms): 279 to 605 s each on 60 vCPUs (AMD EPYC).", "r²SCAN+rVV10 single points on the whole and its two parts in our DFT code, 2 runs (182 to 224 atoms): 1,114 to 1,231 s each on 60 vCPUs (Intel Xeon)."]}